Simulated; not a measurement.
{"formula": "Tl2AgCdBr5", "space_group": "Cmc2_1", "property": "electric field gradients and quadrupole couplings", "method": {"name": "r²SCAN+rVV10", "program": "dft", "known_error": "In our tests on 74 crystals, 83 quadrupole couplings of various elements lay typically 10% from the measured ones, and within 25% four times in five, though small ones can be far off."}, "notes": ["The gradients are for atoms at rest. Vzz is the tensor's principal value of largest size. A coupling is the size of eQVzz/h, for the isotope's tabulated quadrupole moment Q (Stone, IAEA, INDC(NDS)-0833, 2021). A site's number counts its element's sites in the structure's order.", "Spin–orbit coupling is left out, which can move the gradients at and beside Tl. In our tests it moved some heavy elements' by next to nothing, and Bi's in Bi₂Se₃ by over half.", "We haven't compared a gradient at Tl1 and Tl2 with measurement, so the known error doesn't cover it.", "The remaining notes are on the crystal's structure and ground state.", "r²SCAN+rVV10 puts Cu's and Ag's filled d levels too high, so such a compound's gap is typically 1 to 2 eV too narrow, and can close."], "caution": "Some of these results are doubtful; see the notes after them.", "values": {"sites": {"Tl1": {"Vzz_1e21_V_per_m2": -9.63, "asymmetry": 0.86}, "Tl2": {"Vzz_1e21_V_per_m2": 5.48, "asymmetry": 0.69}, "Ag": {"Vzz_1e21_V_per_m2": 10.5, "asymmetry": 0.55}, "Cd": {"Vzz_1e21_V_per_m2": 2.59, "asymmetry": 0.6}, "Br1": {"Vzz_1e21_V_per_m2": -8.05, "asymmetry": 0.96, "Vzz_axis": "at 59° to its shortest bond (to Ag)", "isotope": "79Br", "quadrupole_coupling_size_MHz": 60.1, "highest_NQR_line_MHz": 34.3}, "Br2": {"Vzz_1e21_V_per_m2": -14.6, "asymmetry": 0.54, "Vzz_axis": "along b", "isotope": "79Br", "quadrupole_coupling_size_MHz": 109, "highest_NQR_line_MHz": 57.0}, "Br3": {"Vzz_1e21_V_per_m2": -13.3, "asymmetry": 0.71, "Vzz_axis": "at 88° to its shortest bond (to Cd)", "isotope": "79Br", "quadrupole_coupling_size_MHz": 99.0, "highest_NQR_line_MHz": 53.5}, "Br4": {"Vzz_1e21_V_per_m2": 15.6, "asymmetry": 0.43, "Vzz_axis": "along b (towards a neighbouring Cd)", "isotope": "79Br", "quadrupole_coupling_size_MHz": 116, "highest_NQR_line_MHz": 59.8}, "Br5": {"Vzz_1e21_V_per_m2": 9.81, "asymmetry": 0.36, "Vzz_axis": "at 17° to its shortest bond (to Ag)", "isotope": "79Br", "quadrupole_coupling_size_MHz": 73.2, "highest_NQR_line_MHz": 37.4}}}, "structure": {"cell": {"a": 4.202, "b": 18.492, "c": 13.799}, "sites": [["Tl", "4a", 0, 0.1091, 0], ["Tl", "4a", 0, 0.1356, 0.3779], ["Ag", "4a", 0, 0.4797, 0.2394], ["Cd", "4a", 0, 0.2064, 0.674], ["Br", "4a", 0, 0.0585, 0.6348], ["Br", "4a", 0, 0.2847, 0.0371], ["Br", "4a", 0, 0.3108, 0.3086], ["Br", "4a", 0, 0.3558, 0.6859], ["Br", "4a", 0, 0.491, 0.9219]], "relaxed_in": "r²SCAN+rVV10", "starting_structure": "a calculated one from the Alexandria database"}, "ground_state": {"method": "r²SCAN+rVV10", "program": "dft", "energy_above_hull_meV_per_atom": 24, "magnetic_order": "none"}, "notes_on_the_results": {"notes": ["By Löwdin's projections, Br2's p orbital along the axis of Vzz holds 1.87 electrons, and the two across it 1.82 each on average; Br3's p orbital along the axis of Vzz holds 1.89 electrons, and the two across it 1.83 each on average; Br4's p orbital along the axis of Vzz holds 1.81 electrons, and the two across it 1.83 each on average. These counts move charge from anions to cations, so they compare only between sites with like neighbours, and to about 0.03 electron. In our tests an imbalance of under 0.2 electron followed the gradient poorly.", "Where the asymmetry is near 1, Vzz's sign and axis say little.", "The remaining notes are on the crystal's structure and ground state.", "The crystal's relaxation moved far from the starting structure."]}, "run_times": {"this_property": ["r²SCAN+rVV10 single point with electric field gradients (18 atoms, 80 k-points): 29 s on 16 vCPUs (Intel Xeon).", "r²SCAN+rVV10 single point (18 atoms, 80 k-points): 17 s on 16 vCPUs (AMD EPYC).", "Together these used 12 vCPU-minutes."]}}